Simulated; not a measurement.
{"formula": "Pd(IO3)2", "space_group": "Pbca", "property": "point defect", "of": {"defect": "O vacancy", "site": ["O", "8c", 0.1849, -0.0138, 0.4495]}, "method": {"name": "DD-RSH-CAM supercell at one k-point, with the atoms held where r²SCAN+rVV10 left them after a search in PBEsol, and corrected for its size", "program": "VASP 6.6.1, with our DFT code for the band gap and the permittivities, and pydefect 0.10.1 for the correction", "known_error": "Seven anion vacancies' levels were 0.2 eV from measured ones on average."}, "notes": ["Charges from +2 to −2 were calculated, in a supercell of 144 atoms whose images lie 11.9 Å apart. There, at one mean-value k-point, away from Γ, VASP relaxed 13 defect structures with PBEsol, and then, with r²SCAN+rVV10, the best at each charge that the defect held. A relaxation stops, often at its first step in the second functional, once it is predicted to gain under 4 meV more in the first or 8 meV in the second, and that gain is counted. One that runs out of steps may have up to 50 meV left. The size correction (after Kumagai and Oba) uses a static permittivity of 8.5 to 9.7 by axis. Of three sites it is on the one that is lowest at a charge of +2, by 0.27 and 0.35 eV in PBEsol. Its other charges were started only there, and on another site its levels may differ.", "The remaining notes are on the crystal's structure and ground state.", "In our tests on compounds of Rh, Ir, Pd, Pt or Au with oxygen or a halogen, the gap in r²SCAN+rVV10 was typically 30 to 50% narrower than HSE06's, which may itself be too wide."], "caution": "Some of these results are doubtful; see the notes after them.", "structure": {"cell": {"a": 5.858, "b": 5.947, "c": 14.876}, "sites": [["Pd", "4a", 0, 0, 0], ["I", "8c", 0.0355, 0.076, 0.3482], ["O", "8c", 0.1178, 0.6764, 0.6054], ["O", "8c", 0.1849, -0.0138, 0.4495], ["O", "8c", 0.2429, 0.7216, 0.2853]], "relaxed_in": "r²SCAN+rVV10", "starting_structure": "a measured one from the Crystallography Open Database"}, "values": {"host_band_gap_eV": 4.31, "stable_charges": [0, -1], "transition_levels": [{"charges": "0/-1", "above_valence_band_eV": 2.81, "below_conduction_band_eV": 1.5}]}, "ground_state": {"method": "r²SCAN+rVV10", "program": "our DFT code", "energy_above_hull_meV_per_atom": 7, "magnetic_order": "none"}, "notes_on_the_results": {"notes": ["VASP then ran DD-RSH-CAM on three of the defect's structures and on the perfect cell, with the atoms held. Those are the states that were stable in r²SCAN or might become so, and the hybrid hasn't tested any other charge. The valence-band top is the perfect cell's highest level, moved by r²SCAN's step from its k-point to the true top, and the gap of 4.3 eV is DD-RSH-CAM's by our DFT code. These values leave out spin–orbit coupling, which narrows the ground state's gap by 0.04 eV. DD-RSH-CAM's share of exact exchange falls from 100% at short range to 19% at long range, which is the inverse of the crystal's electronic permittivity, and is half way between at 0.4 Å. Where a band edge is made of d levels whose shell isn't full, DD-RSH-CAM's gap can be far too wide: by 1 to 3 eV in the monoxides from MnO to NiO (Liu et al., 2020, J. Phys.: Condens. Matter 32, 015502). In our tests it is 0.7 eV too wide in TiO₂, whose shell is empty, and in LiCoO₂, whose cobalt has no moment, it is 6.5 eV where HSE06 gives 4.2.", "As the Fermi level rises through the gap, the defect's charge goes from 0 to −1. (0/−1) lies 2.81 eV above the valence-band top and 1.50 eV below the conduction-band bottom. No positive state was found to be stable in the gap.", "Counting from the valence-band top, the study from r²SCAN+rVV10's energies, in HSE06's gap of 2.9 eV, has (0/−1) at 2.04 eV. That puts (0/−1) 0.81 eV below HSE06's conduction-band bottom.", "At a charge of 0, its nearest I (at first 1.82 Å away) moves about 0.55 Å inwards, and its nearest Pd (at first 2.00 Å away) moves about 0.3 Å inwards. At a charge of −1, with one unpaired electron and 80% of the atoms' spin on one Pd, its nearest I (at first 1.82 Å away) moves about 0.45 Å inwards, and its nearest Pd (at first 2.00 Å away) moves about 0.4 Å inwards.", "At a charge of −1, DD-RSH-CAM leaves a force of 2.2 eV/Å, net of any in the perfect cell, on an atom, so that state might gain up to some tenths of an eV by relaxing."]}, "run_times": {"this_property": ["Our DFT code, r²SCAN DFPT permittivity and Born charges with their ground state (36 atoms, 32 k-points, further k-points of its own for the field's response): 4.2 min on 16 vCPUs (Intel Xeon).", "Our DFT code, RPA@r²SCAN dielectric matrix at one q-point with its ground state (36 atoms, 2 k-points, 2,162 empty bands, 100 eV screening cutoff): 3.2 min on 16 vCPUs (Intel Xeon).", "Our DFT code, DD-RSH-CAM single point (36 atoms, 36 k-points): 3.8 min on 32 vCPUs (AMD EPYC).", "Our DFT code, DD-RSH-CAM's screened stand-in single point with band energies (36 atoms, 36 k-points, bands at 4 k-points): 7.8 min on 32 vCPUs (Intel Xeon).", "Our DFT code, r²SCAN single point (36 atoms, 18 k-points): 19 s on 4 vCPUs (AMD EPYC).", "Our DFT code, r²SCAN single point (36 atoms, 80 k-points): 33 s on 16 vCPUs (Intel Xeon).", "Our DFT code, r²SCAN single point with band energies, 3 runs (36 atoms, 18 k-points): from 10 s (bands at 10 k-points) to 27 s (bands at 50 k-points) on 16 vCPUs, summing to 51 s.", "Our DFT code, HSE06 single point with band energies (36 atoms, 36 k-points, bands at 4 k-points): 7.5 min on 32 vCPUs (Intel Xeon).", "Our DFT code, r²SCAN single point with band energies (36 atoms, 36 k-points, bands at 4 k-points): 29 s on 16 vCPUs (Intel Xeon).", "Our DFT code, r²SCAN DFPT Γ-point phonons, permittivity and Born charges with their ground state (36 atoms, 32 k-points, further k-points of its own for the field's response): 3.0 min on 16 vCPUs (AMD EPYC).", "pydefect, finite-size charge corrections, 14 runs: 2 to 3 s each on 4 vCPUs, summing to 36 s.", "Its runs, timed or not, include those on the perfect crystal, and the semilocal search for the defect's structures."]}}